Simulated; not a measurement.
{"material": "amorphous In₇₂Si₁₉Zn₉ oxide", "family": "amorphous oxide semiconductors", "design": {"base": "In", "second": "Si", "second_percent": 19, "third": "Zn", "third_percent": 9, "fourth": null, "fourth_percent": 0}, "nominal_atomic_percent": {"In": 28.24, "O": 60.78, "Si": 7.45, "Zn": 3.53}, "method": "The learned potential PET-MAD-S 1.6 cooled 6 melts of about 99 atoms (starting temperature 3000 to 4300 K) at 67 to 94 K/ps, with its pressure corrected to DFT's, to 45% of their starting temperature, and then to 300 K in a few ps. r²SCAN+rVV10 then relaxed each glass's atoms and volume at 0 K. Springs kept the hot anions from pairing. So fast a quench leaves more disorder than a real glass has, and the composition may really crystallise or unmix. VASP then calculated the cells in r²SCAN+rVV10 at one k-point, without spin. A cell counts as relaxed if no force is over 0.15 eV/Å. A learned potential proposes how the ions follow a strain or a field, and directions in which it slides are pinned. That can leave one cell's modulus a fifth too high. The moduli are Voigt's averages, an upper bound. Neighbours are counted within 1.32 times the cation's usual distance to its three nearest anions, and their means are over the cations. The mean bond length averages each kind of bond's median. The formation energy is from the elements' crystals and molecules, whose runs had their own cutoff and k-meshes, with no correction. The electrons' responses are plain r²SCAN's. ε∞ is from our DFT code, by perturbation theory on a 3×3×3 mesh, with the cells as VASP had relaxed them. The ions' part of κ is VASP's, with Born charges from a finite field at one k-point. The spectrum is VASP's, of independent electrons on a 3×3×3 mesh, with the empty bands raised by HSE06's shift. Tauc's line is fitted where α is 30,000 to 200,000 per cm, and no gap is given where it ends well below the cells' lowest transitions. The index is at 633 nm, from our DFT code's ε∞, with that spectrum's dispersion.", "check_against_measurements": {"summary": "Against measurements on dense films and bulk glasses of oxides and oxynitrides, this method's mean error, and its root-mean-square error in a change, were: density 1% low and 5% (45 cases); Young's modulus 18% low and 21% (29 cases); index 1% high and 3% (34 cases); dielectric constant κ 3% low and 37% (76 cases); Tauc gap 13% low and 23% (31 cases, and 1 with no value). Over amorphous materials of all sorts, they were 1% high and 2% for 50 bond lengths, and 1% high and 13% for 53 coordination numbers. No formation energy or thermal conductivity was compared. Those cases had ε∞ from VASP's finite field at one k-point, so the index and κ with our DFT code's ε∞ haven't been compared with measurements.", "properties": {"density": {"bar": "met", "least_change_taken_as_resolved": "12%"}, "Young's modulus": {"bar": "missed, with an error in a change of 21% (23% among films), against a bar of 11% and 64% for predicting no change", "least_change_taken_as_resolved": "26%"}, "refractive index": {"bar": "missed, with an error in a change of 4.1% among films, against a bar of 3.5% and 19% for predicting no change", "least_change_taken_as_resolved": "7%"}, "dielectric constant κ": {"bar": "missed, with an error in a change of 37% (45% among films), against a bar of 15% and 90% for predicting no change", "least_change_taken_as_resolved": "57%"}, "mean bond length": {"bar": "missed, with an error in a change of 2.7% among films, against a bar of 2% and 22% for predicting no change", "least_change_taken_as_resolved": "4%"}, "mean coordination number": {"bar": "missed, with an error in a change of 13% (15% among films), against a bar of 10% and 69% for predicting no change", "least_change_taken_as_resolved": "17%"}}}, "density_g_per_cm3": {"mean": 5.923, "standard_error": 0.068, "cells": 6}, "youngs_modulus_gpa": {"mean": 99.444, "standard_error": 3.725, "cells": 6}, "refractive_index": {"mean": 1.998, "standard_error": 0.01, "cells": 4}, "static_dielectric_constant": {"mean": 12.849, "standard_error": 0.315, "cells": 4}, "mean_coordination": {"mean": 5.197, "standard_error": 0.041, "cells": 6}, "mean_bond_length_angstrom": {"mean": 2.067, "standard_error": 0.003, "cells": 6}, "formation_energy_ev_per_atom": {"mean": -2.028, "standard_error": 0.009, "cells": 6}, "reuss_lower_bound_on_youngs_modulus_gpa": 84.079, "neighbours": {"In": {"O": {"number": 5.607, "median_distance_angstrom": 2.155}}, "O": {"In": {"number": 2.609, "median_distance_angstrom": 2.155}, "Si": {"number": 0.49, "median_distance_angstrom": 1.638}, "Zn": {"number": 0.255, "median_distance_angstrom": 1.993}}, "Si": {"O": {"number": 4.023, "median_distance_angstrom": 1.638}}, "Zn": {"O": {"number": 4.381, "median_distance_angstrom": 1.993}}}, "notes_on_the_results": {"remarks": ["HSE06's highest filled and lowest empty levels at Γ, which may be a defect's, lie 2.79, 2.74, 2.68, 2.65 eV apart in the cells. It puts the six levels on each side of the gap 1.13 eV further apart, on average, than r²SCAN does.", "No Tauc gap is given, since the fitted line ends below the cells' lowest transitions.", "The cells' own indices are 2.001, 1.970, 2.005, 2.016, and those cells' mean density is 5.859 g/cm³."]}, "run_times": ["r²SCAN response to a field in our DFT code, 4 runs (99 to 100 atoms): 27 to 30 s each on one H100."]}